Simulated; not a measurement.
{"material": "amorphous Ge₄₀Se₆₀", "family": "infrared chalcogenide glasses", "design": {"base": "Se", "second": "Ge", "second_percent": 40, "third": null, "third_percent": 0, "fourth": null, "fourth_percent": 0}, "nominal_atomic_percent": {"Ge": 40.0, "Se": 60.0}, "method": "A learned potential (a NEP) cooled 6 melts of about 100 atoms (starting temperature 1200 K) at 0.7 K/ps, under 0.3 GPa, and another, PET-MAD, annealed them. r²SCAN+rVV10 then relaxed each glass's atoms and volume at 0 K. The melts were cooled under a load, which was chosen to bring six trial glasses near their measured densities. So fast a quench leaves more disorder than a real glass has, and the composition may really crystallise or unmix. The cells were relaxed in r²SCAN+rVV10 at one k-point, without spin, first by VASP and then more tightly by our DFT code, which moved a cell's atoms by up to 0.13 Å. The density, the neighbours, the spectrum and HSE06's levels are our DFT code's, of the cells as it left them. The moduli, the formation energy and any dielectric constant are VASP's, of the cells as VASP had left them. A cell counts as relaxed if no force is over 0.15 eV/Å. A learned potential proposes how the ions follow a strain or a field, and directions in which it slides are pinned. That can leave one cell's modulus a fifth too high. The moduli are Voigt's averages, an upper bound. Neighbours are counted within 0.4 Å of the sum of their covalent radii but not across four-membered rings, and their means are over the atoms. The mean bond length averages each kind of bond's median. The formation energy is from the elements' crystals and molecules, whose runs had their own cutoff and k-meshes, with no correction. The electrons' responses are plain r²SCAN's. The spectrum is our DFT code's, of independent electrons on a 2×2×2 mesh, with the empty bands raised by HSE06's shift. Tauc's line is fitted where α is 100,000 to 400,000 per cm. The index is at 1550 nm, from that spectrum alone. The index leaves out the defects' absorption, below the Tauc gap or under 0.25 eV in r²SCAN. From that cut up to the foot of the range of Tauc's fit, or to 0.2 eV above the cut if that is higher, ε₂ is capped by a curve of Tauc's form, (1 − cut/E)², which is scaled to meet the spectrum there, so that ε₂ falls to zero with no step. That shape is a choice. The index's standard error holds the cut and the cap still. A nearly gapless cell's index can be a fifth from the others'. In plain r²SCAN the mean gap of the cells is 1.01 eV at Γ, but 0.92 eV on the spectrum's mesh, so a gap at Γ can overstate a cell's band gap.", "check_against_measurements": {"summary": "Against measurements on chalcogenide films and glasses, this method's mean error, and its root-mean-square error in a change, were: density 3% low and 4% (32 cases, and 1 with no value); Young's modulus 14% low and 20% (32 cases); index 7% high and 11% (18 cases); dielectric constant κ 4% high and 24% (8 cases, and 2 with no value); Tauc gap 22% low and 29% (27 cases). Over amorphous materials of all sorts, they were 1% high and 2% for 50 bond lengths, and 1% high and 13% for 53 coordination numbers. Between like materials the Tauc gap did no better than predicting no change. There were too few cases to judge dielectric constant κ. No formation energy or thermal conductivity was compared. The check didn't have the cap on the spectrum, or our DFT code's relaxation, spectra and levels, so the errors with those are untested.", "properties": {"density": {"bar": "met", "least_change_taken_as_resolved": "10%"}, "Young's modulus": {"bar": "missed, with an error in a change of 20%, against a bar of 13% and 44% for predicting no change", "least_change_taken_as_resolved": "22%"}, "refractive index": {"bar": "missed, with an error in a change of 11%, against a bar of 3.5% and 22% for predicting no change", "least_change_taken_as_resolved": "13%"}, "mean bond length": {"bar": "missed, with an error in a change of 2.7% among films, against a bar of 2% and 22% for predicting no change", "least_change_taken_as_resolved": "4%"}, "mean coordination number": {"bar": "missed, with an error in a change of 13% (15% among films), against a bar of 10% and 69% for predicting no change", "least_change_taken_as_resolved": "17%"}}, "failed": {"Tauc gap, between like materials": "an error in a change of 29%, against a bar of 9% and 24% for predicting no change"}}, "density_g_per_cm3": {"mean": 4.461, "standard_error": 0.036, "cells": 6}, "youngs_modulus_gpa": null, "refractive_index": {"mean": 2.797, "standard_error": 0.021, "cells": 6}, "static_dielectric_constant": {"mean": 13.001, "standard_error": 0.58, "cells": 4}, "tauc_gap_ev": {"mean": 1.289, "standard_error": 0.059, "cells": 6}, "mean_coordination": {"mean": 2.76, "standard_error": 0.015, "cells": 6}, "mean_bond_length_angstrom": {"mean": 2.404, "standard_error": 0.001, "cells": 6}, "formation_energy_ev_per_atom": {"mean": -0.18, "standard_error": 0.002, "cells": 6}, "reuss_lower_bound_on_youngs_modulus_gpa": null, "neighbours": {"Ge": {"Ge": {"number": 0.367, "median_distance_angstrom": 2.525}, "Se": {"number": 3.267, "median_distance_angstrom": 2.397}}, "Se": {"Ge": {"number": 2.178, "median_distance_angstrom": 2.397}}}, "spectrum": {"note": "Near and below the gap it includes the defect states that so fast a quench leaves. There one cell's transition can dominate, and so coarse a mesh can exaggerate it.", "photon_energy_ev": [0.3, 0.8, 1.3, 1.8, 2.3, 2.8, 3.3, 3.8, 4.3], "epsilon_2": [0.0, 0.0, 0.105, 1.486, 3.384, 5.283, 6.436, 7.109, 8.128]}, "each_cells_hse06_gap_between_levels_at_gamma_ev": [1.63, 1.413, 1.465, 1.057, 1.429, 1.448], "hse06_shift_of_the_spectrum_ev": 0.457, "each_cells_refractive_index": [2.81, 2.745, 2.869, 2.786, 2.736, 2.835], "notes_on_the_results": {"why_null": "Values of youngs_modulus_gpa and reuss_lower_bound_on_youngs_modulus_gpa that aren't known to be sound are left out.", "remarks": ["HSE06's highest filled and lowest empty levels at Γ may be a defect's.", "HSE06's shift is how much further apart it puts the six levels on each side of the gap, on average, than r²SCAN does.", "Tauc's line is fitted to the cells' mean r²SCAN spectrum of independent electrons, raised by HSE06's shift, where α is 100,000 to 400,000 cm⁻¹.", "The cells that have a spectrum have a mean density of 4.461 g/cm³.", "The index depends on the place and the shape of its cut. With a linear ramp from 0.2 eV below the cut to 0.2 eV above it, in place of the cap, it would be 2.804."]}, "run_times": ["melt and quench on a learned NEP in LAMMPS, and an anneal on PET-MAD-S 1.6, 6 runs (100 atoms): 774 to 871 s each on 4 vCPUs (AMD EPYC, Intel Xeon).", "r²SCAN+rVV10 relaxation in our DFT code, 6 runs (100 atoms): 107 to 184 s each on 8 vCPUs (AMD EPYC, Intel Xeon).", "r²SCAN optical spectrum and HSE06 levels in our DFT code, 6 runs (100 atoms): 107 to 205 s each on 16 vCPUs (AMD EPYC, Intel Xeon)."]}